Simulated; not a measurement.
{"formula": "Tl3CuNb2Se12", "space_group": "P2_1/c", "property": "relaxed structure and ground state", "method": {"name": "revPBE", "program": "dft", "in_general": "The crystal is relaxed with density functional theory in a plane-wave PAW code, using revPBE, a GGA functional, with spin. DFT starts from a learned potential's guess (PET-MAD or PET-OMat) where that lies near the starting structure, and from the starting structure too where the guess goes far. A few collinear magnetic orders are tried wherever a moment survives, and the relaxation keeps the starting symmetry unless such an order lowers it. All this is at 0 K, for perfectly ordered crystals, without zero-point energy, spin–orbit coupling, a Hubbard U or long-range dispersion forces.", "caveats": ["Spin–orbit coupling, which is left out, may narrow this gap. In our tests on 202 insulators with thallium, pooled over methods from PBE and r²SCAN to hybrids and G₀W₀, it took 0.15 eV off the gap in the median, and up to 1.0."]}, "values": {"volume_Å3_per_atom": 40.71, "density_g_per_cm3": 4.1, "formation_energy_eV_per_atom": -0.455, "band_gap_eV": 1.23, "least_direct_gap_eV": 1.26, "magnetic_order": "none"}, "structure": {"cell": {"a": 10.716, "b": 17.346, "c": 18.836, "beta": 123.15}, "sites": [["Tl", "4e", 0.0535, 0.1401, 0.2193], ["Tl", "4e", 0.1902, 0.6379, 1.0487], ["Tl", "4e", 0.2895, 0.1358, 0.8604], ["Cu", "4e", 0.0796, 0.2161, 0.3979], ["Nb", "4e", 0.2379, 0.7406, 0.2489], ["Nb", "4e", 0.3839, 0.2326, 0.5573], ["Se", "4e", 0.0367, 0.6507, 0.662], ["Se", "4e", 0.0065, 0.1284, -0.02], ["Se", "4e", 0.12, 0.7086, 0.8288], ["Se", "4e", 0.1034, 0.6174, 0.1834], ["Se", "4e", 0.1227, 0.2494, 0.5415], ["Se", "4e", 0.3409, 0.7175, 0.6585], ["Se", "4e", 0.3785, 0.685, 0.4106], ["Se", "4e", 0.4088, 0.6305, 0.8575], ["Se", "4e", 0.3164, 0.1948, 0.4134], ["Se", "4e", 0.3902, 0.1173, 0.0506], ["Se", "4e", 0.357, 0.1105, 0.6274], ["Se", "4e", 0.4948, 0.6968, 0.2755]], "relaxed_in": "revPBE", "starting_structure": "a measured one from the Crystallography Open Database", "before_relaxation": {"space_group": "P2_1/c", "cell": {"a": 9.575, "b": 13.172, "c": 16.83, "beta": 117.73}, "sites": [["Tl", "4e", 0.1076, 0.0904, 0.2336], ["Tl", "4e", 0.2391, 0.5797, 0.9969], ["Tl", "4e", 0.3253, 0.1179, 0.85], ["Cu", "4e", 0.1068, 0.1846, 0.4272], ["Nb", "4e", 0.2169, 0.7251, 0.2229], ["Nb", "4e", 0.4102, 0.222, 0.5837], ["Se", "4e", 0.0029, 0.6411, 0.6298], ["Se", "4e", 0.0041, 0.1147, 0.0177], ["Se", "4e", 0.0619, 0.7072, 0.8011], ["Se", "4e", 0.0881, 0.562, 0.1612], ["Se", "4e", 0.1307, 0.2258, 0.575], ["Se", "4e", 0.3333, 0.7203, 0.6204], ["Se", "4e", 0.3531, 0.6585, 0.3968], ["Se", "4e", 0.3597, 0.6012, 0.8231], ["Se", "4e", 0.3629, 0.1553, 0.4382], ["Se", "4e", 0.3916, 0.0844, 0.0617], ["Se", "4e", 0.3942, 0.0644, 0.6711], ["Se", "4e", 0.4973, 0.6792, 0.247]]}}, "measured": ["The calculation began from the structure of COD 4000525 (McGuire et al., Chemistry of Materials, 2005, doi:10.1021/cm050412c)."], "notes_on_the_results": {"notes": ["Relaxed Tl₃CuNb₂Se₁₂: space group P2_1/c, 72 atoms in the primitive cell, 40.71 Å³ per atom, 4.10 g/cm³", "Neighbours: Tl1 and Tl3 have 3 Se at 3.05 to 3.31 Å [distorted TlSe₃ trigonal pyramid; 1 more Se at 3.90 to 3.95 Å]. Tl2 has 3 Se (1 at 3.09, 1 at 3.17 and 1 at 3.41 Å) [TlSe₃ trigonal pyramid; 1 more Se at 3.83 Å]. Cu has 4 Se (2 at 2.42, 1 at 2.55 and 1 at 2.57 Å) and 2 Nb at 3.00 and 3.02 Å [CuSe₄ tetrahedron, angles 91 to 117°; 1 more Se at 3.41 Å]. Nb1 and Nb2 have 7 Se at 2.48 to 2.94 Å and 1 Cu at 3.00 to 3.02 Å [distorted NbSe₇ pentagonal bipyramid]. Se1 has 2 Se at 2.48 and 2.93 Å, 1 Cu at 2.57 Å, 1 Nb at 2.65 Å and 1 Tl at 3.29 Å. Se2 has 2 Se at 2.41 and 2.48 Å (97° apart). Se3 has 1 Nb at 2.59 Å, 2 Se at 2.93 and 2.96 Å and 1 Tl at 3.05 Å. Se4 and Se9 have 1 Cu at 2.42 Å, 1 Nb at 2.48 to 2.49 Å (Cu–Se–Nb 76°) and 2 Tl at 3.07 to 3.31 Å. Se5 has 1 Se at 2.41 Å, 1 Cu at 2.55 Å, 1 Nb at 2.66 Å and 1 Tl at 3.41 Å. Se6 and Se10 have 1 Se at 2.41 to 2.46 Å, 1 Nb at 2.59 to 2.61 Å (Se–Se–Nb 63 to 64°) and 1 Tl at 3.09 to 3.14 Å. Se7 has 2 Se at 2.46 and 2.96 Å and 2 Nb at 2.69 and 2.73 Å. Se8 and Se12 have 1 Se at 2.39 to 2.41 Å and 2 Nb at 2.60 to 2.94 Å. Se11 has 1 Se at 2.39 Å and 1 Nb at 2.59 Å (Se–Se–Nb 63°). The shortest Tl–Cu distance is 3.48 Å, Nb–Nb 3.71 Å and Tl–Nb 3.90 Å.", "The strongest bonds, judged by their lengths, form chains, and the shortest contact between those is Tl–Se at 3.98 Å.", "DFT ends in this structure both from the starting structure and from a learned potential's guess.", "Formation energy: −0.455 eV per atom, from hcp Tl (space group P6_3/mmc), fcc Cu (space group Fm-3m), bcc Nb (space group Im-3m) and trigonal Se (space group P3_121).", "Magnetism: no moments survive from a start with parallel spins.", "Band gap (revPBE): 1.23 eV, indirect, from the zone-boundary point k = (0.5, 0, 0) to Γ. The least direct gap is 1.26 eV, at Γ. Spin–orbit coupling, which is left out, may narrow this gap. In our tests on 202 insulators with thallium, pooled over methods from PBE and r²SCAN to hybrids and G₀W₀, it took 0.15 eV off the gap in the median, and up to 1.0. Here k is in the reciprocal axes of the conventional cell."]}, "run_times": {"this_calculation": ["The learned potential PET-MAD, first guess at the structure, which DFT may not use (72 atoms): 20 s on 4 vCPUs (Intel Xeon).", "revPBE single point, 2 runs (72 atoms, 6 k-points, spin-polarised): 51 to 97 s each on 16 vCPUs (AMD EPYC).", "revPBE relaxation, unconverged (72 atoms, 6 k-points, 30 steps): 11 min on 16 vCPUs (AMD EPYC).", "revPBE relaxation, 5 runs (72 atoms): from 26 s (4 k-points, 2 steps) to 3.8 min (4 k-points, 15 steps) on 16 vCPUs, summing to 9.5 min.", "revPBE single point with band energies, 4 runs (72 atoms, 4 k-points): from 66 s (bands at 17 k-points) to 2.1 min (bands at 37 k-points) on 16 vCPUs (AMD EPYC), summing to 5.9 min.", "Together these used 7.7 vCPU-hours."]}}